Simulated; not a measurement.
{"formula": "CsLiNpCl6", "space_group": "P-31c", "property": "Mössbauer parameters", "of": {"nucleus": "237Np"}, "method": {"name": "r²SCAN", "program": "dft", "known_error": "In our tests its isomer shifts missed 6 measured ones by 6 mm/s on average, of a range of 92."}, "notes": ["The parameters are for atoms at rest. They are calculated with harder PAW data than usual. Velocities are for the γ ray of 59.54 keV. They are calculated without the U, on the structure and in the magnetic order that r²SCAN+U gave. The coupling is eQVzz, for the ground level's tabulated quadrupole moment Q of +3886 mb (Stone, IAEA, INDC(NDS)-0833, 2021).", "The isomer shift is against NpAl₂, from the density at the nucleus by a straight line that is fitted to the measured shifts of 6 sites. So few sites, of which only one is in a metal, make the known error itself unsure. The one of Np(VI) was missed by 16 mm/s when it was left out of the fit. We haven't compared this nucleus's calculated couplings with measured ones.", "Spin–orbit coupling is left out, which can move the gradients at and beside Np. In our tests it moved some heavy elements' by next to nothing, and Bi's in Bi₂Se₃ by over half.", "The gradients are those of the magnetic state, whose order, uneven filling of the orbitals or slight distortion can give a site a gradient or an asymmetry that the structure's symmetry forbids.", "The remaining notes are on the crystal's structure and ground state.", "The ground state's moments on neptunium are the spins alone, without the orbital moments that spin–orbit coupling brings. The real moments on neptunium, and their order, may be quite different, or they may vanish.", "With spin–orbit coupling a gap in r²SCAN+U is usually too narrow, so it needn't be nearer the real one than the gap without.", "r²SCAN+U can choose the wrong magnetic order, or give one to a crystal that really has none."], "caution": "The crystal's structure or ground state is in some doubt; see the notes after the results.", "structure": {"cell": {"a": 6.747, "c": 15.76}, "sites": [["Cs", "2b", 0, 0, 0], ["Li", "2c", "1/3", "2/3", 0.25], ["Np", "2d", "2/3", "1/3", 0.25], ["Cl", "12i", -0.0021, 0.3665, 0.6554]], "relaxed_in": "r²SCAN+U (U = 1 eV on Np)", "starting_structure": "a calculated one from the Alexandria database"}, "values": {"sites": {"Np": {"isomer_shift_mm_per_s": -5, "quadrupole_coupling_mm_per_s": null}}}, "ground_state": {"method": "r²SCAN+U", "program": "dft", "energy_above_hull_meV_per_atom": 11, "magnetic_order": "ferromagnetic", "kind_of_order_is_decided_in_this_method": false}, "notes_on_the_results": {"notes": ["At Np the calculation gives a quadrupole coupling eQVzz of +2.79 mm/s, from Vzz = +1.43 along c and η = 0, with Vzz in 10²¹ V/m².", "No quadrupole coupling is given as a value, since the f shell may be partly filled, and this calculation can't be relied on for which of its orbitals are filled.", "No hyperfine field is given, since at Np it usually comes mostly from the 5f electrons' orbital moment, which needs spin–orbit coupling.", "The remaining notes are on the crystal's structure and ground state.", "The magnetic order is undecided, since the lowest states are too close to rank with confidence.", "The electrons with a U may settle in several states, and this is the lowest that a search found in this cell."]}, "run_times": {"this_property": ["r²SCAN single point (18 atoms, 32 k-points, spin-polarised): 55 s on 4 vCPUs (Intel Xeon).", "r²SCAN single point (18 atoms, 75 k-points, spin-polarised): 32 s on 16 vCPUs (Intel Xeon).", "r²SCAN single point with electric field gradients (18 atoms, 75 k-points, spin-polarised, 800 eV cutoff): 1.9 min on 16 vCPUs (Intel Xeon).", "Together these used 43 vCPU-minutes."]}}